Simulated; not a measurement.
{"formula": "Tm3Pt4", "space_group": "R-3", "property": "orbital make-up of the electronic states", "method": {"name": "r²SCAN, with Löwdin's projections of the states", "program": "our DFT code", "known_error": "In our tests on 61 crystals, our DFT code and VASP agreed within 0.05 eV on a centre and 1 point on a share nine times in ten, but another choice of orbitals often changes a share by 10 to 60% of itself, and typically moves a centre by 0.1 eV, or by 0.3 for an early metal's d and 0.7 for a metal's p."}, "notes": ["Our DFT code projects the states on free atoms' orbitals, made orthogonal by Löwdin's method, and our own script averages over energy, so counts and shares are approximate.", "A shell's centre is the mean energy of the middle 80% of its filled states, over all its element's atoms, and its marks are the means around their 10% and 90% points. Its count includes its share of the bonds, so a formally empty shell has one too.", "Energies are from the Fermi level, and states are counted down to −12 eV, or −17 for Tm 5d. A shell may have gaps between its marks, so its centre is a mean and needn't be a level. Weight in a distant band can pull a mark far out, and the centre too.", "Densities of states are of both spins, and are converged to about 5%, except beside narrow peaks and in dips. Those at the Fermi level are averaged over about 0.1 eV, so beside a steep edge they take in its tail.", "The rest of the states lies in shells that aren't named, such as most elements' outer s, or in no orbital, as between the atoms. Most metals' empty p shells aren't projected on, so their neighbours' counts and shares take in part of that weight.", "The d shell of Tm is wide enough to take in part of the neighbours' states, so its weight in the filled states and at the Fermi level can be too high.", "These states are calculated without spin–orbit coupling, which would split Pt 5d.", "The remaining notes are on the crystal's structure and ground state.", "Tm is calculated as trivalent, with its 4f electrons held in the core, so their moment and levels are left out. Its PAW file is pslibrary's, regenerated with an added f projector that was set by agreement with VASP.", "The ground state's values with spin–orbit coupling are our DFT code's without it, plus the changes that VASP finds in r²SCAN, since our DFT code can't add it with our PAW files that hold 4f electrons in the core."], "structure": {"cell": {"a": 12.943, "c": 5.647}, "sites": [["Tm", "18f", 0.0416, 0.2103, 0.237], ["Pt", "3a", 0, 0, 0], ["Pt", "3b", 0, 0, 0.5], ["Pt", "18f", 0.052, 0.2703, 0.7198]], "relaxed_in": "r²SCAN", "starting_structure": "a calculated one from the Materials Project"}, "values": {"filled_shells": {"Tm 5d": {"electrons_per_atom": 2.0, "centre_eV": -3.32, "lower_mark_eV": -5.3, "upper_mark_eV": -0.7}, "Pt 5d": {"electrons_per_atom": 9.0, "centre_eV": -3.38, "lower_mark_eV": -4.8, "upper_mark_eV": -1.8}}, "states_at_the_fermi_level_per_eV_per_atom": 0.32, "mean_states_per_eV_per_atom_in_ranges_from_the_fermi_level": {"−1.5 to 0 eV": 0.37, "−0.3 to 0 eV": 0.31, "0 to 0.3 eV": 0.36, "0 to 1.5 eV": 0.48}, "shares_at_the_fermi_level_percent": {"Tm 5d": 46, "Pt 5d": 20, "the rest": 34}, "states_at_the_fermi_level_per_eV_per_atom_of_its_element": {"Tm 5d": 0.35, "Pt 5d": 0.11}}, "ground_state": {"method": "r²SCAN", "program": "our DFT code", "energy_above_hull_meV_per_atom": 0, "magnetic_order_without_4f_moments": "none"}, "notes_on_the_results": {"notes": ["Within 1.5 eV of the Fermi level the density of states, per eV and atom and averaged over about 0.1 eV, is highest (0.70) at the lower end of that range. Within 1.5 eV of the Fermi level it is lowest (0.24) at −0.75 eV."]}, "run_times": {"this_property": ["Our DFT code, r²SCAN single point with density of states (14 atoms, 7×7×7 k-mesh, 13×13×13 k-mesh for the density of states): 86 s on 16 vCPUs (AMD EPYC)."]}}